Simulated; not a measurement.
{"formula": "Mg3PdPt2", "space_group": "P4/mmm", "property": "plasma frequency and Fermi velocity", "method": {"name": "r²SCAN", "program": "The DFT code and BoltzTraP2 26.3.1", "known_error": "In our tests on 28 metals, its plasma frequencies missed the measured ones by 13% in the median and were mostly too high, most of all in the magnets Fe and FeSn, at 1.7 and 2.6 times the measured."}, "notes": ["BoltzTraP2 interpolated the bands from 225 irreducible k-points. The sums over the Fermi surface are at 300 K, without spin–orbit coupling. The plasma frequency is Drude's, unscreened. All electrons are taken to have one mean free path λ, which isn't calculated. Correlations that make electrons heavier are left out."], "structure": {"cell": {"a": 2.995, "c": 10.375}, "sites": [["Mg", "1a", 0, 0, 0], ["Mg", "2g", 0, 0, 0.3322], ["Pd", "1d", 0.5, 0.5, 0.5], ["Pt", "2h", 0.5, 0.5, 0.1674]], "relaxed_in": "r²SCAN", "starting_structure": "a calculated one from the Alexandria database"}, "values": {"plasma_frequency_eV": 7.14, "rms_fermi_velocity_1e5_m_per_s": 12.2, "resistivity_times_mean_free_path_1e-16_ohm_m2": 12.2, "lowest_plasma_frequency_eV": 6.63, "highest_plasma_frequency_eV": 8.06, "resistivity_times_mean_free_path_along_best_axis_1e-16_ohm_m2": 9.69, "resistivity_times_mean_free_path_along_worst_axis_1e-16_ohm_m2": 14.1}, "ground_state": {"method": "r²SCAN", "program": "dft", "energy_above_hull_meV_per_atom": 6, "magnetic_order": "none"}, "notes_on_the_results": {"notes": ["The plasma frequency is 6.63 eV in the ab plane and 8.06 along c, with a root mean square of 7.14. On their own k-mesh, these sums have 0.20 states per eV and atom at the Fermi level.", "The resistivity times λ is 14.1 × 10⁻¹⁶ Ω m² in the ab plane and 9.69 along c, with a harmonic mean of 12.2."]}, "run_times": {"this_property": ["r²SCAN single point with band energies, 3 runs (6 atoms, 486 k-points): from 13 s (bands at 84 k-points) to 24 s (bands at 320 k-points) on 4 vCPUs (AMD EPYC), summing to 55 s.", "BoltzTraP2, band interpolation and Boltzmann transport, 2 runs (6 atoms, 7 bands): 10 s (84 irreducible k-points) and 12 s (225 irreducible k-points) on 4 vCPUs (AMD EPYC).", "Together these used 5.1 vCPU-minutes."]}}